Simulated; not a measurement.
{"formula": "Cs2FeO4", "space_group": "Pnma", "property": "dielectric response", "method": {"name": "r²SCAN+U (U = 2.5 eV on Fe) finite displacements for the vibrations and the Born charges, by forces and Berry phases, and HSE06 perturbation theory for the electronic permittivity, at 0 K, in its magnetic order", "program": "dft", "known_error": "In our tests of this method on magnetic insulators in which HSE06 gave a value, most of them with a U, the electronic permittivity was typically 5% from the measured one (12 crystals, whose mean errors reached 10%), and the static one typically 7% (15, many measured at room temperature, whose mean errors reached 21%)."}, "notes": ["Perturbation theory here doesn't take r²SCAN with spin, so the electronic permittivity is HSE06's, on the same structure.", "The indices and the reflectance, at normal incidence, hold well below the gap and above the vibrations, and the polarisability is by Clausius and Mossotti's relation. A single permittivity is a mean over directions, and the single index and the reflectance follow from the mean electronic permittivity. The principal indices are listed lowest first, and the birefringence is their spread.", "Tensors have x along a and y in the plane of a and b, and a Born tensor is that of the atom at its site's listed position, with a row for each direction of the field. An element's sites are numbered in the structure's order.", "The listed frequencies are harmonic, at Γ and transverse, with each degenerate set given once. Stability away from Γ wasn't calculated.", "The remaining notes are on the crystal's structure and ground state.", "In our tests on oxides, the gap in r²SCAN with a U missed measured ones by 0.5 eV on average, and was about as often too wide as too narrow.", "r²SCAN+U can choose the wrong magnetic order, or give one to a crystal that really has none."], "caution": "The crystal's structure or ground state is in some doubt; see the notes after the results.", "values": {"static_permittivity": 7.27, "electronic_permittivity": 2.9, "ionic_permittivity": 4.37, "refractive_index": 1.7, "principal_refractive_indices": [1.7, 1.7, 1.714], "birefringence": 0.014, "reflectance_below_the_gap": 0.068, "electronic_polarisability_Å3_per_formula_unit": 13.6, "static_permittivity_tensor": [[6.81, 0, 0], [0, 7.83, 0], [0, 0, 7.18]], "electronic_permittivity_tensor": [[2.89, 0, 0], [0, 2.94, 0], [0, 0, 2.89]], "born_charges_e": [{"site": "Cs1", "mean": 1.46, "tensor": [[1.36, 0, 0.04], [0, 1.51, 0], [0.03, 0, 1.52]]}, {"site": "Cs2", "mean": 1.35, "tensor": [[1.44, 0, -0.03], [0, 1.35, 0], [0.03, 0, 1.26]]}, {"site": "Fe", "mean": 2.58, "tensor": [[2.58, 0, -0.04], [0, 2.66, 0], [0.06, 0, 2.52]]}, {"site": "O1", "mean": -1.36, "tensor": [[-0.95, 0, -0.35], [0, -0.91, 0], [-0.36, 0, -2.23]]}, {"site": "O2", "mean": -1.29, "tensor": [[-2.33, 0, -0.01], [0, -0.73, 0], [-0.05, 0, -0.81]]}, {"site": "O3", "mean": -1.37, "tensor": [[-1.05, -0.39, 0.25], [-0.45, -1.94, 0.59], [0.18, 0.55, -1.13]]}], "infrared_active_frequencies_cm-1": [39, 53, 64, 64, 66, 68, 80, 82, 94, 100, 103, 105, 107, 113, 115, 121, 323, 325, 326, 335, 336, 340, 345, 347, 835, 837, 844, 845, 854, 864, 879], "permittivity_that_each_adds": [0.02, 0.12, 0.04, 0.01, 0.13, 0.05, 1.01, 0.02, 1.04, 0.05, 0.82, 0.0, 0.01, 0.43, 0.12, 0.09, 0.0, 0.0, 0.01, 0.03, 0.04, 0.01, 0.05, 0.0, 0.02, 0.0, 0.1, 0.07, 0.08, 0.0, 0.0], "other_optical_frequencies_cm-1": [34, 45, 47, 47, 50, 52, 53, 54, 54, 56, 59, 61, 68, 79, 82, 86, 89, 93, 97, 103, 104, 106, 108, 113, 114, 115, 116, 118, 121, 321, 324, 325, 328, 328, 336, 336, 338, 340, 340, 350, 356, 834, 836, 840, 844, 844, 846, 846, 864, 877], "highest_polar_longitudinal_frequency_cm-1": 892}, "structure": {"cell": {"a": 8.429, "b": 6.274, "c": 11.113}, "sites": [["Cs", "4c", 0.0152, 0.25, 0.1939], ["Cs", "4c", 0.3338, 0.25, 0.9087], ["Fe", "4c", 0.2625, 0.25, 0.5811], ["O", "4c", 0.2038, 0.25, 0.4397], ["O", "4c", 0.4564, 0.25, 0.5891], ["O", "8d", 0.1916, 0.036, 0.6473]], "relaxed_in": "r²SCAN+U (U = 2.5 eV on Fe)", "starting_structure": "a calculated one from the Materials Project"}, "ground_state": {"method": "r²SCAN+U", "program": "dft", "energy_above_hull_meV_per_atom": 45, "magnetic_order": "ferromagnetic", "kind_of_order_is_decided_in_this_method": false}, "notes_on_the_results": {"notes": ["Of the 4.37 that the ions add to the mean permittivity, 1.04 comes from the vibration at 94 cm⁻¹ (kinetic energy 36% O, 36% Cs and 28% Fe), 1.01 from that at 80 cm⁻¹ (64% O, 19% Cs and 17% Fe) and 0.82 from that at 103 cm⁻¹ (45% O, 28% Fe and 27% Cs). The lowest vibration that adds 0.1 or more is at 53 cm⁻¹ (98% Cs), and adds 0.12. The polar vibrations' mean frequency, weighted by what each adds and taken over inverse squares, is 93 cm⁻¹.", "The lowest optical vibration's kinetic energy is 74% Cs and 18% O, and the highest one's 73% O and 27% Fe.", "The structure's symmetry forbids piezoelectricity.", "For comparison, the crystal was relaxed again and calculated wholly in PBEsol, with a U of 3.5 eV on Fe. Its volume there is 3.1% smaller. Its gap on the k-mesh is then 1.66 eV. That gives a mean electronic permittivity of 3.32 and a static one of 8.61, with the lowest vibration at 31 cm⁻¹. That relaxation, and any run in PBEsol with phonons or Berry phases, count in this record's times, but not in its values.", "The remaining notes are on the crystal's structure and ground state.", "The magnetic order is undecided, since the lowest states are too close to rank with confidence.", "The gap depends on the order: in r²SCAN+U and on the same k-points, another state, with opposed spins and no net moment, has a gap that is 0.14 eV wider."]}, "run_times": {"this_property": ["r²SCAN+U finite-difference Γ-point phonons with their ground state (28 atoms, 36 k-points, spin-polarised): 6.5 min on 16 vCPUs (AMD EPYC).", "r²SCAN+U single point with Berry-phase polarisation, 12 runs (28 atoms, 60 k-points, spin-polarised): 78 s to 5.1 min each on 4 vCPUs, summing to 38 min.", "r²SCAN+U single point with Berry-phase polarisation, 15 runs (28 atoms, 60 k-points, spin-polarised): 30 to 70 s each on 16 vCPUs, summing to 12 min.", "HSE06 single point (28 atoms, 12 k-points, spin-polarised): 5.1 min on 16 vCPUs (Intel Xeon 6975P-C).", "HSE06 DFPT permittivity and Born charges with their ground state (28 atoms, 12 k-points, further k-points of its own for the field's response, spin-polarised): 7.7 min on 32 vCPUs (AMD EPYC).", "PBEsol+U single point, 3 runs (28 atoms, spin-polarised): from 34 s (16 k-points) to 56 s (72 k-points) on 4 vCPUs, summing to 2.2 min.", "PBEsol+U search for the lowest filling of the orbitals (28 atoms, 8 k-points, spin-polarised, light settings): 6.9 min on 4 vCPUs (Intel Xeon Platinum 8259CL).", "PBEsol+U relaxation (28 atoms, 16 k-points, spin-polarised, 6 steps): 70 s on 4 vCPUs (Intel Xeon Platinum 8488C).", "PBEsol+U single point with band energies (28 atoms, 72 k-points, bands at 44 k-points, spin-polarised): 40 s on 16 vCPUs (AMD EPYC).", "PBEsol+U single point with band energies (28 atoms, 72 k-points, bands at 15 k-points, spin-polarised): 61 s on 4 vCPUs (Intel Xeon 6975P-C).", "PBEsol+U DFPT Γ-point phonons, permittivity and Born charges with their ground state (28 atoms, 36 k-points, further k-points of its own for the field's response, spin-polarised): 4.1 min on 16 vCPUs (AMD EPYC).", "Together these used 15 vCPU-hours."]}}